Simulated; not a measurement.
{"formula": "TiVZn6", "space_group": "P-6m2", "property": "electric field gradients and quadrupole couplings", "method": {"name": "r²SCAN", "program": "dft", "known_error": "In our tests on 74 crystals, none a known magnet or with a U, 83 quadrupole couplings lay typically 10% from the measured ones, but small ones can be far off, and in four salts with nearly degenerate d orbitals Fe's Mössbauer splittings were mostly 1.6 to 3 times too large."}, "notes": ["The gradients are for atoms at rest. Vzz is the tensor's principal value of largest size. A coupling is the size of eQVzz/h, for the isotope's tabulated quadrupole moment Q (Stone, IAEA, INDC(NDS)-0833, 2021). A site's number counts its element's sites in the structure's order.", "The remaining notes are on the crystal's structure and ground state.", "r²SCAN can give a metal moments that are too large, or that the real one lacks, and can choose the wrong order."], "caution": "Some of these results are doubtful; see the notes after them.", "values": {"sites": {"Ti": {"Vzz_1e21_V_per_m2": 3.08, "asymmetry": 0.09, "isotope": "49Ti", "quadrupole_coupling_size_MHz": 18.4, "highest_NQR_line_MHz": 3.93}, "V": {"Vzz_1e21_V_per_m2": 0.48, "asymmetry": 0.03, "Vzz_axis": "at right angles to c (towards a neighbouring Zn)", "isotope": "51V", "quadrupole_coupling_size_MHz": 0.6, "highest_NQR_line_MHz": 0.129}, "Zn1": {"Vzz_1e21_V_per_m2": 3.97, "asymmetry": 0.82, "isotope": "67Zn", "quadrupole_coupling_size_MHz": 11.7, "highest_NQR_line_MHz": 3.19}, "Zn2": {"Vzz_1e21_V_per_m2": 3.81, "asymmetry": 0.44, "isotope": "67Zn", "quadrupole_coupling_size_MHz": 11.2, "highest_NQR_line_MHz": 3.26}}}, "structure": {"cell": {"a": 5.527, "c": 4.309}, "sites": [["Ti", "1a", 0, 0, 0], ["V", "1d", "1/3", "2/3", 0.5], ["Zn", "3j", 0.5012, 0.4988, 0], ["Zn", "3k", 0.8312, 0.1688, 0.5]], "relaxed_in": "r²SCAN", "starting_structure": "a calculated one from the Alexandria database"}, "ground_state": {"method": "r²SCAN", "program": "dft", "energy_above_hull_meV_per_atom": 34, "magnetic_order": "antiferromagnetic"}, "notes_on_the_results": {"notes": ["By Löwdin's projections, V's d orbitals hold 4.34 electrons, and dxy + dx²−y² − (dxz + dyz)/2 − dz² is +0.04, with z along the axis of Vzz. These counts move charge from anions to cations, so they compare only between sites with like neighbours, and to about 0.03 electron. A positive imbalance makes Vzz more positive, but uneven p orbitals, which aren't counted, often outweigh it.", "At Ti, Zn1 and Zn2, a coarser mesh of k-points may change the gradient by up to a quarter, or by 0.04 × 10²¹ V/m² where it is small.", "The gradients are those of the magnetic state, whose order, uneven filling of the orbitals or slight distortion can give a site a gradient or an asymmetry that the structure's symmetry forbids. Where it makes a site's atoms differ, the largest is given. Vzz runs from +3.73 to +3.97 at Zn1 and from +3.46 to +3.81 at Zn2. An NQR line leaves out the hyperfine field of that order, which would split it.", "Where the asymmetry is near 1, Vzz's sign and axis say little.", "The remaining notes are on the crystal's structure and ground state.", "Another structure of this formula, one from Alexandria in space group P4/mmm, lies 31 meV per atom below the crystal.", "A non-collinear magnetic order, of which none was calculated, is likely to be lower.", "In its magnetic order, a distortion shifts atoms by up to 0.01 Å, which is averaged out in the structure that is given."]}, "run_times": {"this_property": ["r²SCAN single point with electric field gradients, 2 runs (16 atoms, spin-polarised): 55 s (378 k-points) and 5.6 min (880 k-points) on 16 vCPUs.", "r²SCAN single point (16 atoms, 378 k-points, spin-polarised): 2.7 min on 16 vCPUs (Intel Xeon).", "Together these used 2.5 vCPU-hours."]}}